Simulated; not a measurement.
{"formula": "NaI3O8", "space_group": "P-4", "property": "point defect", "of": {"defect": "O vacancy", "site": ["O", "4h", 0.0891, 0.7343, 0.1412]}, "method": {"name": "r²SCAN supercell at one k-point, searched from several starting structures in PBEsol, corrected for its size, and set against HSE06's band edges", "program": "VASP 6.6.1, with our DFT code for the band edges and the permittivity, and pydefect 0.10.1 for the correction", "known_error": "Seven anion vacancies' levels were 0.6 eV from measured ones on average; formation energies were 0.5 eV off for Schottky and Frenkel pairs, nearly all in halides, and a like calculation of neutral oxygen vacancies was 0.8 eV off."}, "notes": ["The band edges are HSE06's, by our DFT code, 4.6 eV apart. Aligned by the mean electrostatic potential, HSE06's valence-band top lies 0.65 eV below r²SCAN's, and its conduction-band bottom 0.29 eV above r²SCAN's, whose gap is 3.72 eV with the supercell's settings. These values leave out spin–orbit coupling, which narrows the ground state's gap by 0.09 eV. Unless it is said below, a deep level stays put while those edges move, so its depth changes by that edge's shift.", "Only the nearest neighbours are listed, so longer bonds may be left out.", "The remaining notes are on the crystal's structure and ground state.", "The gap in r²SCAN is typically 20 to 30% too narrow, by our tests."], "caution": "Some of these results are doubtful; see the notes after them.", "structure": {"cell": {"a": 8.15, "c": 5.766}, "sites": [["Na", "1a", 0, 0, 0], ["Na", "1c", 0.5, 0.5, 0], ["I", "2g", 0, 0.5, 0.1059], ["I", "4h", 0.23, 0.2482, 0.613], ["O", "4h", 0.0133, 0.2257, 0.6583], ["O", "4h", 0.0891, 0.7343, 0.1412], ["O", "4h", 0.1675, 0.4472, 0.3017], ["O", "4h", 0.2682, 0.4272, 0.7873]], "relaxed_in": "r²SCAN", "starting_structure": "a calculated one from the Materials Project"}, "values": {"stable_charges": null, "transition_levels": null, "formation_energy_with_fermi_level_at_valence_band_top_eV": null, "formation_energy_with_fermi_level_in_mid_gap_eV": null}, "ground_state": {"method": "r²SCAN", "program": "our DFT code", "energy_above_hull_meV_per_atom": 0, "magnetic_order": "none"}, "notes_on_the_results": {"notes": ["Charges from +2 to −4 were calculated, in a supercell of 48 atoms whose images lie 10.0 Å apart. There, at one mean-value k-point, away from Γ, VASP relaxed 22 defect structures with PBEsol, and then, with r²SCAN, the best at each charge that the defect held. A relaxation stops, often at its first step in the second functional, once it is predicted to gain under 4 meV more in the first or 8 meV in the second, and that gain is counted. One that runs out of steps may have up to 50 meV left. The size correction (after Kumagai and Oba) uses a static permittivity of 7.1 to 17.6 by axis. Of three sites it is on the one that is lowest at a charge of +2, by 0.03 and 0.18 eV in PBEsol. Its other charges were started only there, and on another site its levels may differ. Of the four sites that O has, only three were calculated.", "The defect's levels aren't settled, since at a charge of −2 and −3 the whole cell rearranged. Started from the same rearrangement, the perfect supercell gains nothing that matters in PBEsol, so the rearrangement is the defect's own, and reaches too far for this cell.", "The study goes on without counting those runs of the defect, so none of the numbers below is settled. That leaves no calculated state at a charge of −2 and −3, though one there may be stable. It may lie far lower, so any formation energy below may be far too high, and any charge beyond those that were calculated is a guess. As the Fermi level rises through the gap, the defect's charge goes from +2 to 0, then −1. (+2/0) lies 1.98 eV above the valence-band top and 2.67 eV below the conduction-band bottom. It takes more than one electron at once (negative U), and there the charge +1 lies 0.47 eV higher. (0/−1) lies 3.09 eV above the valence-band top and 1.56 eV below the conduction-band bottom.", "At a charge of +2, its 2 nearest I (at first 1.94 to 2.05 Å away) move by 0.2 to 0.4 Å outwards. At a charge of 0, one O atom nearby moves 1.1 Å, to lie between two empty sites, and then has 1 I at 1.80 Å and 1 Na at 2.46 Å, while 2 other O atoms move 0.7 to 1.1 Å. At a charge of −1, with one unpaired electron and 79% of the atoms' spin on one I and one O, its 2 nearest I (at first 1.94 to 2.05 Å away) move by up to 0.3 Å outwards and 0.5 Å inwards.", "Formation energy, not settled: 1.48 eV with the Fermi level in mid-gap (−2.48 eV at the valence-band top and −0.09 eV at the conduction-band bottom), with a chemical potential, counted from the element at 0 K, of 0.00 eV for O, in equilibrium with solid NaIO₃ from the Materials Project. By these energies the crystal can't form from I₂ and O₂ at 1000 K and 1 bar (−1.06 eV for I and −1.10 eV for O), so the growth that needs the least of those gases is taken, whether or not it is the best. Where the energy is below zero, the defect would form until it had moved the Fermi level.", "At a charge of +1 the defect can capture a hole from the valence-band top, which frees 2.45 eV. Its luminescence isn't settled, since its levels aren't, so these numbers are only for information. The atoms then move, by 8.1 amu^½ Å in mass-weighted distance, and give 2.04 eV to phonons, so the emission peaks at 0.42 eV. Of that relaxation, 0.49 eV is the correction for the cell's size, mostly for the ions' polarisation beyond it. The motion and its forces are only those within the cell. By the forces that set off that motion, the phonons' mean energy is 27 meV, and so the Huang–Rhys factor is 74. That makes the band 0.56 eV wide at half its height in the cold, and 0.80 eV at 300 K. The two states' parabolas cross 0.02 eV up, which is the classical barrier to capture without light. Any error in HSE06's gap passes into these energies. This capture is at the level (+2/+1), 2.45 eV above the valence-band top and 2.19 eV below the conduction-band bottom. That isn't among the levels above, since the state at a charge of +1 misses being stable by 0.47 eV where it comes nearest. In that state, with one unpaired electron and 69% of the atoms' spin on one I and one O, one O atom nearby moves 1.3 Å, to lie between two empty sites, and then has 1 I at 1.79 Å, while one other O atom moves 1.1 Å.", "At a charge of −3 and −4 at least one starting structure didn't settle, or rearranged the whole cell, and is left out.", "These further numbers aren't settled. States at a charge of −2 and −3 aren't counted, since the whole cell rearranged. If they are counted, then by r²SCAN's own states, at +2, +1, 0, −1, −2 and −3, (0/−2) lies 1.86 eV below the conduction-band bottom, and (−2/−3) lies 1.12 eV below the conduction-band bottom."]}, "run_times": {"this_property": ["Our DFT code, r²SCAN single point (24 atoms, 24 k-points): 20 s on 4 vCPUs (Intel Xeon).", "Our DFT code, HSE06 single point with band energies (24 atoms, 16 k-points, bands at 2 k-points): 1.9 min on 16 vCPUs (AMD EPYC).", "Our DFT code, r²SCAN single point with band energies (24 atoms, 54 k-points, bands at 4 k-points): 25 s on 4 vCPUs (AMD EPYC).", "Our DFT code, r²SCAN DFPT Γ-point phonons, permittivity and Born charges with their ground state (24 atoms, 24 k-points, 96-point k-mesh for the field's response in a reduced basis): 22 min on 16 vCPUs (Intel Xeon).", "pydefect, finite-size charge corrections, 25 runs: 2 to 3 s each on 4 vCPUs, summing to 56 s.", "Its runs, timed or not, include those on the perfect crystal, and any on an element, but not those behind its hull of competing phases."]}}